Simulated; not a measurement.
{"formula": "InGa3N4", "space_group": "P3m1", "property": "Seebeck coefficient against doping and temperature", "of": {"carriers": "holes"}, "method": {"name": "Boltzmann equation at a constant relaxation time, on r²SCAN's bands with spin–orbit coupling", "program": "The DFT code and BoltzTraP2 26.3.1", "known_error": "In our only tests with gaps over 1 eV in r²SCAN, on three oxides and TiCoSb, whose gaps reach 2.2 eV, it fell short of all 14 measured coefficients, typically by a third. Our checks add no k-points between the lines that a note describes, so a value can occasionally be off by several times what they show, above all where many bands cross near an edge, as in a supercell."}, "notes": ["Each mass is that of one parabolic band with as many holes and the same conductivity or Seebeck coefficient.", "While one sign of carrier conducts, the coefficient depends on how the relaxation time changes with energy, and not on its length. The second set of values has scattering in proportion to the density of states, which in doped crystals missed measurements by more, nearly always falling short, and sometimes had the wrong sign.", "The highest power factor is sought among the dopings of 10¹⁷ to 10²¹ per cm³ that give the coefficient the carriers' own sign, and leave the Fermi level within 0.5 eV of the gap.", "Doping only moves the Fermi level in the static crystal's bands, which is crude at 10²¹ per cm³. Phonon drag and polarons are left out, and whether the crystal can be so doped or so heated isn't calculated."], "caution": "Some of these results are doubtful; see the notes after them.", "values": {"net_doping_per_cm3": [1e+18, 1e+19, 1e+20, 1e+21], "seebeck_coefficient_microvolt_per_K": {"300 K": [631, 433, 235, 56], "600 K": [690, 491, 293, 99], "900 K": [660, 524, 327, 131]}, "seebeck_coefficient_with_scattering_by_density_of_states_microvolt_per_K": {"300 K": [618, 421, 228, 53], "600 K": [681, 485, 287, 92], "900 K": [-313, 484, 316, 117]}, "seebeck_coefficient_by_axis_microvolt_per_K": {"a": {"300 K": [632, 434, 236, 56], "600 K": [690, 491, 293, 99], "900 K": [682, 524, 326, 130]}, "c": {"300 K": [580, 382, 192, null], "600 K": [672, 474, 280, 109], "900 K": [null, 529, 352, 191]}}, "conductivity_over_relaxation_time_1e18_per_ohm_m_s": {"300 K": [0.017, 0.17, 1.8, 17], "600 K": [0.017, 0.17, 1.7, 17], "900 K": [0.018, 0.17, 1.7, 16]}, "conductivity_over_relaxation_time_by_axis_1e18_per_ohm_m_s": {"a": {"300 K": [0.026, 0.26, 2.6, 26], "600 K": [0.026, 0.26, 2.6, 25], "900 K": [0.026, 0.25, 2.5, 24]}, "c": {"300 K": [0.00087, 0.0086, 0.076, null], "600 K": [0.00066, 0.0066, 0.064, 0.58], "900 K": [0.0014, 0.0065, 0.064, 0.65]}}, "undoped_seebeck_coefficient_microvolt_per_K": {"600 K": -714, "900 K": -472}, "undoped_seebeck_coefficient_with_scattering_by_density_of_states_microvolt_per_K": {"600 K": -855, "900 K": -560}, "undoped_seebeck_coefficient_by_axis_microvolt_per_K": {"a": {"600 K": -620, "900 K": -399}, "c": {"600 K": -908, "900 K": -620}}, "undoped_conductivity_over_relaxation_time_1e18_per_ohm_m_s": {"600 K": 0.00023, "900 K": 0.012}, "undoped_conductivity_over_relaxation_time_by_axis_1e18_per_ohm_m_s": {"a": {"600 K": 0.00023, "900 K": 0.012}, "c": {"600 K": 0.00022, "900 K": 0.011}}, "undoped_carriers_of_each_sign_per_cm3": {"600 K": 1200000000000000.0, "900 K": 6.7e+16}, "fermi_level_below_the_valence_band_top_eV": {"300 K": [-0.13, -0.07, 0.0, 0.14], "600 K": [-0.3, -0.18, -0.06, 0.13], "900 K": [-0.49, -0.31, -0.12, 0.12]}, "conductivity_mass_in_electron_masses": {"300 K": [1.6, 1.6, 1.6, 1.6], "600 K": [1.6, 1.6, 1.6, 1.7], "900 K": [1.7, 1.7, 1.7, 1.7]}, "seebeck_mass_in_electron_masses": {"300 K": [2.9, 2.9, 2.8, 1.9], "600 K": [2.3, 2.3, 2.2, 1.8], "900 K": [2.0, 2.0, 1.9, 1.7]}, "highest_power_factor_over_relaxation_time_1e10_W_per_m_K2_s": {"300 K": 11, "600 K": 21, "900 K": 30}, "doping_at_that_power_factor_per_cm3": {"300 K": 2e+20, "600 K": 4e+20, "900 K": 6e+20}, "seebeck_coefficient_at_that_power_factor_microvolt_per_K": {"300 K": 167, "600 K": 171, "900 K": 172}, "gap_of_these_bands_eV": 1.07}, "structure": {"cell": {"a": 3.267, "c": 10.718}, "sites": [["In", "1a", 0, 0, 0], ["Ga", "1a", 0, 0, 0.4997], ["Ga", "1b", "1/3", "2/3", 0.2605], ["Ga", "1b", "1/3", "2/3", 0.7387], ["N", "1a", 0, 0, 0.2031], ["N", "1a", 0, 0, 0.6814], ["N", "1b", "1/3", "2/3", 0.4422], ["N", "1b", "1/3", "2/3", 0.9181]], "relaxed_in": "r²SCAN", "starting_structure": "a calculated one from the Alexandria database"}, "ground_state": {"method": "r²SCAN", "program": "dft", "energy_above_hull_meV_per_atom": 64, "magnetic_order": "none"}, "notes_on_the_results": {"notes": ["The undoped crystal's own electrons and holes change the coefficient by 10 μV/K or more up to 10¹⁸ per cm³ at 900 K, and the second set's often at heavier doping and lower temperature too. Those values hang on the gap, and on giving electrons and holes the same relaxation time. r²SCAN usually makes a gap too narrow. HSE06 gives these bands a gap of 1.85 eV.", "The bands have a gap of 1.07 eV, against a gap of 1.07 eV without spin–orbit coupling.", "Within 0.3 eV of their top, the valence bands have maxima at Γ (one valley, shared by 2 bands).", "The sums count the calculated bands' states within 1.2 eV of the band edges, with BoltzTraP2's limit on the Fermi function's argument (fd._FD_XMAX) set to 60. For the second set, our script finds the mean squared velocity at each energy in bins of 0.005 meV, on up to eight randomly shifted k-meshes.", "BoltzTraP2 interpolated the bands from 214 k-points that symmetry leaves distinct, and misses further points near the edges by about 1 meV. The crystal's lattice planes lie up to 10.7 Å apart, so each k-point near a band edge was put on a line of 16 across the zone, at right angles to those planes. As a check, the sums were repeated with lines of half as many, and with a Fourier series that is smoother from one line to the next, each time with other random shifts. That changes the given tables of Seebeck coefficients and conductivities by 4% or less, with a coefficient's size taken as at least 86 μV/K and at most 500. Any that it changes by over 5%, or doesn't give, is null, as is an axis's coefficient wherever its conductivity is. So is any mass or power factor that rests on one, or itself changes by over 10%, or whose best doping isn't settled.", "The undoped values hang on the gap, and the coefficient above all on the assumption that electrons and holes have the same relaxation time. At 600 and 900 K they hold only for a perfect crystal, since a real one's defects can outnumber so few carriers. At 300 K so few carriers cross the gap that they aren't given.", "The values without an axis are for grains of all orientations side by side. It can conduct under 5% as well along c as it does at best, so the coefficient there is of little use, and a few carriers of the other sign can set it.", "The remaining notes are on the crystal's structure and ground state.", "At its size, the gap in r²SCAN is typically 20 to 40% too narrow, by our tests, and can be under half the real one."]}, "run_times": {"this_property": ["r²SCAN+SOC single point with band energies, 3 runs (8 atoms, 144 k-points): from 7 s (bands at 34 k-points) to 11 s (bands at 69 k-points) on 16 vCPUs (AMD EPYC), summing to 27 s.", "r²SCAN+SOC single point with band energies (8 atoms, 144 k-points, bands at 111 k-points): 1.7 min on 4 vCPUs (Intel Xeon).", "BoltzTraP2, band interpolation and Boltzmann transport, 3 runs (8 atoms, 16 bands): from 19 s (214 irreducible k-points) to 21 s (170 irreducible k-points) on 4 vCPUs (AMD EPYC), summing to 59 s.", "BoltzTraP2, band interpolation and search for valleys (8 atoms, 16 bands, 109 irreducible k-points): 4 s on 4 vCPUs (Intel Xeon).", "Together these used 18 vCPU-minutes."]}}